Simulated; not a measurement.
{"formula": "NaPb2LaS4", "space_group": "I4/mmm", "property": "lattice thermal conductivity", "of": {"temperature_K": 600}, "method": {"name": "the phonons' Boltzmann equation with three-phonon, four-phonon and isotope scattering, and wave-like tunnelling between branches, on forces from r²SCAN+rVV10", "program": "The DFT code, phono3py 4.13 and FourPhonon 1.3, with our own scripts for the force constants", "known_error": "In our tests near 300 K, some in PBEsol, crystals that were too anharmonic for this method or had imaginary modes came out at 0.3 to 4 times the measured value."}, "notes": ["The crystal is taken as perfectly ordered, and any mixing of its elements on one kind of site, as in a solid solution, would usually lower the conductivity, and greatly if their masses differ widely.", "An element's sites are numbered in the order in which the structure lists them.", "Wavevectors q are in the reciprocal axes of the conventional cell.", "The vibrations are calculated without spin–orbit coupling, which can shift them with such heavy atoms.", "The remaining notes are on the crystal's structure and ground state.", "Without spin–orbit coupling, the gap in r²SCAN+rVV10 of a compound of Pb, Bi or Po can be far wider than the real one, as it is in PbTe and Bi₂Te₃.", "With spin–orbit coupling a gap in r²SCAN+rVV10 is usually too narrow, so it needn't be nearer the real one than the gap without."], "caution": "Some of these results are doubtful; see the notes after them.", "structure": {"cell": {"a": 5.87, "c": 11.856}, "sites": [["Na", "2a", 0, 0, 0], ["Pb", "4d", 0, 0.5, 0.25], ["La", "2b", 0, 0, 0.5], ["S", "4c", 0, 0.5, 0], ["S", "4e", 0, 0, 0.2567]], "relaxed_in": "r²SCAN+rVV10", "starting_structure": "a calculated one from the Alexandria database"}, "values": {"conductivity_W_per_m_K": null}, "ground_state": {"method": "r²SCAN+rVV10", "program": "dft", "energy_above_hull_meV_per_atom": 0, "magnetic_order": "none"}, "notes_on_the_results": {"notes": ["The conductivity isn't settled, since in displacements as large as thermal motion's at 600 K the cubic forces are 31.3% of the harmonic ones, and we trust force constants of the lattice at rest only up to 30%. The fitted force constants give no imaginary phonon.", "Its phonons' widths are on average 15.0% of their frequencies, counting none as over 100%, where we trust this perturbation theory only up to 8%. Without four-phonon scattering, whose calculated rates are unsure once they are so high, the mean width would be 8.9%. The solution itself came to 1.11 W/(m K), as a mean over directions. That and the figures below may be far off, and count as no values. In our tests, crystals that were too anharmonic mostly came out at 0.4 to 0.9 times their measured conductivities, but CuI at 4 times. The force constants were fitted to the forces in 90 randomly displaced supercells, with Born charges found by perturbation theory with r²SCAN.", "By direction, the solution came to 1.17 W/(m K) in the plane of a and b, and 1.00 along c.", "The heat capacity is 1.60 MJ/(m³ K). In displacements as large as classical thermal motion's, the cubic forces are 31% of the harmonic ones. The strongest bonds set that figure, which says little of a loosely held atom. Over all the modes, most of which carry little heat, the phonons' widths are on average 15.0% of their frequencies, and would be 8.9% without four-phonon scattering. Four-phonon collisions make 25% of the scattering of those that carry the heat.", "Half of the heat is carried by phonons below 40 cm⁻¹, and nine tenths below 158, in a spectrum that reaches 290. Half is carried by free paths of over 4.5 nm, in modes that hold 2.0% of the heat capacity. Half is carried by phonons that are faster than 1.7 km/s, and half by those that live longer than 2.8 ps. These medians follow whichever modes still carry the heat, so more scattering can raise them.", "By frequency, in steps of 20 cm⁻¹ from zero, the shares of the heat are 24, 26, 10, 7, 8, 3, 9, 5 and 4%, with 4% above 180. By branch, counted from the lowest at each wavevector, the first 6 carry 32, 16, 10, 2, 1 and 2%, and the other 18 together 37%.", "These are the 8 modes with the largest shares of the heat on this mesh of 1,210 wavevectors, each with its number of equivalent wavevectors, its frequency, speed and lifetime, and their joint share: branch 1 at q = (1/11, 0, 0), ×4, 9 cm⁻¹, 1.6 km/s, 120 ps, 4.7%; branch 1 at q = (1/11, 0, 1/5), ×8, 14 cm⁻¹, 1.8 km/s, 54 ps, 4.1%; branch 2 at q = (1/11, 0, 0), ×4, 10 cm⁻¹, 1.8 km/s, 82 ps, 3.8%; branch 2 at q = (0, 0, 1/5), ×2, 10 cm⁻¹, 1.7 km/s, 140 ps, 3.1%; branch 1 at q = (0, 0, 1/5), ×2, 10 cm⁻¹, 1.7 km/s, 140 ps, 3.1%; branch 1 at q = (1/11, 1/11, 0), ×4, 12 cm⁻¹, 1.6 km/s, 60 ps, 2.0%; branch 1 at q = (1/11, 0, 2/5), ×8, 21 cm⁻¹, 1.6 km/s, 34 ps, 1.7%; branch 3 at q = (1/11, 1/11, 1/5), ×8, 34 cm⁻¹, 3.4 km/s, 5.8 ps, 1.5%. The modes nearest Γ also stand for the longer waves that the mesh misses, so their shares, and those of the lowest frequencies, depend on the mesh. The four-phonon rates are sampled at random, so the lifetime and share of a mode that is scattered mostly that way can be far off.", "It would be 33% higher without four-phonon scattering, the same with one isotope of each element, and 2% lower by relaxation times, which treat every collision as resisting the flow. Tunnelling between modes gives 23% of it, or 0.26 W/(m K), which is left out of the shares of the heat above. Our own correction for the longest sound waves, which phono3py's mesh samples poorly, gives 9% of the conductivity. In grains of 100 nm, whose walls scatter every phonon, it is 0.94 W/(m K), or 85% as much. That includes 0.26 W/(m K) of tunnelling, which was calculated again with the walls' scattering added to the modes' widths. Of the heat in those grains, tunnelling aside, half is carried below 60 cm⁻¹ and nine tenths below 161, and the lowest three branches carry 48%. With tunnelling, the conductivity within such a grain is 1.01 W/(m K) along a, 1.01 along b and 0.79 along c. Tunnelling isn't calculated again for the mean values without four-phonon scattering and with one isotope of each element, but is held at 0.26 W/(m K).", "By the fitted force constants, the lowest optical mode at Γ is 58 cm⁻¹, moving the atoms mostly perpendicular to c, with 49% of its kinetic energy on La, 36% on Pb and 11% on S (11% on S1); and the lowest mode of the waves that double the cell, at the zone-boundary point q = (0, 0, 1), is 38 cm⁻¹, moving the atoms mostly perpendicular to c, with 92% of its kinetic energy on Pb. Under 40 cm⁻¹ the fit can be off by tens of cm⁻¹, and can hide a weak instability. A mode can be low because its atoms are heavy, so these shares needn't show which atom is held most loosely.", "At 600 K its phonons are strongly damped. Heat then also shifts their frequencies, which is left out, and can change the value by a third or more.", "A separate calculation of its harmonic spectrum, by frozen waves, found no imaginary mode at its own wavevectors."]}, "run_times": {"this_property": ["Drawing of randomly displaced supercells: 1 s on 4 vCPUs (AMD EPYC).", "r²SCAN+rVV10 single point, 94 runs: from 10 s (40 atoms, 9 k-points) to 43 s (40 atoms, 32 k-points) on 16 vCPUs (Intel Xeon), summing to 39 min.", "r²SCAN DFPT permittivity and Born charges with their ground state (8 atoms, 147 k-points, 8×8×8 k-mesh for the density and further k-points of its own for the field's response): 63 s on 16 vCPUs (Intel Xeon).", "phono3py and FourPhonon, phonon Boltzmann transport with three-phonon scattering and randomly sampled four-phonon processes, after a fit of force constants to given forces (8 atoms, 1,210 three-phonon q-points): 4.0 min on 16 vCPUs (AMD EPYC).", "Together these used 12 vCPU-hours."]}}